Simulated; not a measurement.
{"formula": "Fr2PtS2", "space_group": "Immm", "property": "spin–orbit splittings at the band edges", "method": {"name": "r²SCAN with spin–orbit coupling", "program": "dft", "known_error": "In our tests on 11 semiconductors with no atom heavier than tellurium, r²SCAN's split-off energies were typically 5% under the measured ones (in Carrier and Wei, arXiv:cond-mat/0403409), while its gaps are usually too narrow, and its spin splittings have had only one test against measurement (Sakano et al., arXiv:1205.3005)."}, "notes": ["The bands, and so the gap, were made self-consistent with spin–orbit coupling, with no atom moved.", "The crystal has an inversion, which with time reversal keeps every level twofold, so no band's spins are split.", "Coordinates of k are in the reciprocal axes of the conventional cell.", "The remaining notes are on the crystal's structure and ground state.", "Nearly all the compounds of Fr from which the hull is built are copies of like elements' compounds, so a missing competing phase is likelier than usual.", "The gap in r²SCAN+rVV10 is typically 20 to 30% too narrow, by our tests."], "values": {"r²SCAN_gap_without_the_coupling_eV": 1.43, "r²SCAN_gap_with_the_coupling_eV": 1.43, "valence_top_at": "Γ", "conduction_bottom_at": "near k = (0.28, 0.48, 0.01)", "valence_spin_splitting_meV": 0, "valence_spin_splitting_coefficient_α_eV_Å": 0, "conduction_spin_splitting_meV": 0, "conduction_spin_splitting_coefficient_α_eV_Å": 0}, "structure": {"cell": {"a": 3.726, "b": 7.496, "c": 10.622}, "sites": [["Fr", "4i", 0, 0, 0.3082], ["Pt", "2b", 0, 0.5, 0.5], ["S", "4g", 0, 0.2002, 0]], "relaxed_in": "r²SCAN+rVV10", "starting_structure": "a guess, made by putting other elements into another crystal's structure, with its cell estimated from like compounds, by learned potentials and a fit to DFT's volumes"}, "ground_state": {"method": "r²SCAN+rVV10", "program": "dft", "energy_above_hull_meV_per_atom": 0, "magnetic_order": "none"}, "notes_on_the_results": {"notes": ["Without the coupling, neither edge is a threefold level that lies clear of the other bands, so no split-off energy is given."]}, "run_times": {"this_property": ["r²SCAN single point, 2 runs (5 atoms): 9 s (72 k-points) and 29 s (288 k-points) on 4 vCPUs (Intel Xeon).", "r²SCAN single point with band energies, 3 runs (5 atoms, 72 k-points): from 16 s (bands at 23 k-points) to 29 s (bands at 94 k-points) on 4 vCPUs (Intel Xeon), summing to 64 s.", "r²SCAN+SOC single point with band energies (5 atoms, 72 k-points, with a search for the band edges over many further k-points): 41 s on 16 vCPUs (AMD EPYC).", "Together these used 18 vCPU-minutes."]}}